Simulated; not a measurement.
{"formula": "Sr2FeMoO6", "space_group": "Fm-3m", "property": "relaxed structure and formation energy", "method": {"name": "r²SCAN", "program": "dft", "known_error": "On oxides and halides in our tests, it missed measured formation enthalpies by 0.07 eV per atom and volumes by 1% on average. Its competing phases and elements may have used any of our builds. Put on one zero, their energies agreed within 0.13 meV per atom in nine of ten, but about one magnetic run in fifty ended in another state."}, "notes": ["The hull is built from a list of measured and predicted phases of these elements, in the same method. Most of those were relaxed by a learned potential and then loosely by DFT, which in a few left the potential's cell as it was.", "In our tests the cohesive energies of 22 transition metals missed by 0.4 eV per atom on average, and a compound carries its elements' errors in proportion.", "The states at the Fermi level are averaged over about 0.1 eV.", "Without a U, r²SCAN can turn an insulating oxide or halide with moments into a metal.", "r²SCAN can give a metal moments that are too large, or that the real one lacks, and can choose the wrong order."], "caution": "Some of these results are doubtful; see the notes after them.", "structure": {"cell": {"a": 7.892}, "sites": [["Sr", "8c", 0.25, 0.25, 0.25], ["Fe", "4a", 0, 0, 0], ["Mo", "4b", 0.5, 0.5, 0.5], ["O", "24e", 0.2549, 0, 0]], "relaxed_in": "r²SCAN", "before_relaxation": {"source": "a measured one from the Crystallography Open Database", "space_group": "I4/mmm", "cell": {"a": 5.573, "c": 7.908}, "sites": [["Sr", "4d", 0, 0.5, 0.25], ["Fe", "2a", 0, 0, 0], ["Mo", "2b", 0, 0, 0.5], ["O", "4e", 0, 0, 0.235], ["O", "8h", 0.248, 0.248, 0]]}}, "values": {"formation_energy_eV_per_atom": -2.592, "energy_above_hull_meV_per_atom": 0, "cohesive_energy_eV_per_atom": 5.68, "band_gap_eV": 0.0, "states_at_fermi_level_per_eV_per_atom": 0.16, "unenhanced_sommerfeld_coefficient_mJ_per_K2_per_mol_of_atoms": 0.38, "density_g_per_cm3": 5.72, "volume_Å3_per_atom": 12.29, "magnetic_order": "ferrimagnetic", "kind_of_order_is_decided_in_this_method": true, "net_moment_μB_per_formula_unit": 4.0, "dimensions_of_bonding": 3, "is_polar": false, "nearest_neighbours_Å": {"Mo–O": 1.93, "Fe–O": 2.01, "Sr–O": 2.79}, "neighbours": {"Sr": "12 O at 2.79 Å [SrO₁₂ cuboctahedron]", "Fe": "6 O at 2.01 Å [FeO₆ octahedron]", "Mo": "6 O at 1.93 Å [MoO₆ octahedron]", "O": "1 Mo at 1.93 Å, 1 Fe at 2.01 Å (Mo–O–Fe 180°) and 4 Sr at 2.79 Å"}, "shortest_distances_of_other_pairs_Å": {"Sr–Fe": 3.42, "Sr–Mo": 3.42, "Sr–Sr": 3.95, "Fe–Mo": 3.95}, "lowest_mixture_of_other_formulas": [{"formula": "SrMoO4", "space_group": "I4_1/a", "share_of_atoms": 0.6, "formation_energy_eV_per_atom": -2.772, "structure_is_from": "the Materials Project"}, {"formula": "Sr3Fe2O6", "space_group": "I4/mmm", "share_of_atoms": 0.367, "formation_energy_eV_per_atom": -2.52, "structure_is_from": "the Materials Project"}, {"formula": "Fe", "share_of_atoms": 0.033}], "energy_above_that_mixture_meV_per_atom": -5}, "measured": ["Measured at an unlisted temperature, in space group I4/mmm: a = 5.573 Å and c = 7.908 Å (Sae Mulli 43, 341, 2001; COD 1526639). The relaxed volume is 0.1% larger. The relaxed crystal is more symmetric than the measured one: its cell's shape differs by strains of up to 0.2%, and its atoms are displaced by up to 0.16 Å.", "The measured magnetic order is ferrimagnetic, with small Mo moments opposite to those of Fe, by neutron diffraction, on a powder, for the crystal whose published structure has space group I4/mmm (quoted by Ziese, arXiv:cond-mat/0111263, 2001).", "The measured net moment is 3.8 ± 0.1 μB per formula unit, with Fe on 4.7% of the Mo sites, at 5 K, by SQUID magnetometry, on a polycrystal, for the crystal whose published structure has space group I4/mmm (Yasukawa et al., arXiv:cond-mat/0305679, 2003).", "Another published value of the net moment is about 4 μB per formula unit, at 10 K, by SQUID magnetometry, on a film, for the crystal whose published structure has space group I4/mmm (Westerburg et al., arXiv:cond-mat/0001398, 2000).", "The measured Curie temperature is about 420 K, for the crystal whose published structure has space group I4/mmm (quoted by Ziese, arXiv:cond-mat/0111263, 2001).", "The measured Sommerfeld coefficient is about 11.5 mJ/K² per mole of formula units, from 0.45 to 3 K, from the heat capacity, on a polycrystal, for the crystal whose published structure has space group I4/mmm (Tovar et al., Journal of Magnetism and Magnetic Materials, 2004).", "A real order can be non-collinear, or repeat over a longer distance than any of the few arrangements that are calculated.", "A measured moment includes the orbital part, which a calculation without spin–orbit coupling leaves out.", "Measured on Sr2FeMoO6 (I4/mmm): Sommerfeld coefficient 1.15 mJ/(K² mol of atoms) (roughly, from 0.45 to 3 K, from the heat capacity, on a polycrystal).", "Measured on Sr2FeMoO6 (double perovskite, P4/mmm): band gap 0 eV (metallic, no gap).", "Measured on Sr2FeMoO6 (double perovskite, P4/mmm): density 5714 kg/m³.", "Measured on Sr2FeMoO6 (double perovskite, P4/mmm): density 5714 kg/m³, or 5.714 g/cm³.", "Measured on Sr2FeMoO6 (double perovskite, I4/m): saturation moment per atom 0.3 μB (approximate, low temperature).", "Measured on Sr2FeMoO6 (perovskite, Fe/Mo ordered): saturation moment per atom 0.4 μB (approximate, low temperature, extrapolated to full Fe/Mo order, neutron powder diffraction).", "Measured on Sr2FeMoO6 (phase not stated): saturation moment per atom 0.347 μB (polycrystal, 5 K, extrapolated to 1/H = 0; partial B-site antisite disorder, SQUID magnetometry).", "Measured on Sr2FeMoO6 (I4/mmm): volume 12.28 Å³/atom (diffraction)."], "notes_on_the_results": {"notes": ["DFT reaches this structure both by itself and after a learned potential has taken the relaxation's first steps. No distortion of lower symmetry was looked for, except any that an order of spins or orbitals brings, so the crystal may be unstable against one.", "An atom of Fe has a shortest bond of 2.01 Å, against 1.86 in the starting structure. So it may have ended in a higher spin state than the real crystal's, and then the structure, moments and gap aren't the real one's.", "The crystal's relaxation began in space group I4/mmm with 10 atoms in the primitive cell, and ended within 0.03 Å of the higher symmetry of space group Fm-3m.", "Through its 12 O, Sr shares faces with 6 Sr, 4 Fe and 4 Mo, and corners with 12 Sr. Through its 6 O, Fe shares faces with 8 Sr, and corners with 6 Mo. Through its 6 O, Mo shares faces with 8 Sr, and corners with 6 Fe.", "The formation energy is relative to fcc Sr (ferromagnetic in r²SCAN, unlike the real metal; the moments lower that metal by about 8 meV per Sr atom), ferromagnetic bcc Fe, bcc Mo and O₂ molecules.", "Another structure of this formula, one from the Materials Project in space group I4/m, lies 2 meV per atom below the crystal, which counts as a tie, and has nearly the same volume.", "The Fe ions lie on a symmetry axis and, by a rough count from the net moment, may have their d level partly filled. Uniform strains that split it led to no clearly lower state, but no run started from a Jahn–Teller distortion that alternates from ion to ion. So r²SCAN could have missed a gap that needs such a distortion, or an order of the orbitals or charges.", "Its electrons could fill whole bands, but these overlap the next by at least 1.27 eV."]}, "run_times": {"relaxation_and_ground_state": ["r²SCAN single point, 11 runs: from 3 s (10 atoms, 6×6×6 k-mesh, light settings) to 18 s (10 atoms, 9×9×9 k-mesh, spin-polarised) on 4 vCPUs, summing to 1.8 min.", "r²SCAN single point, 3 runs (spin-polarised): from 3 s (20 atoms, 108 k-points, light settings) to 6 s (40 atoms, 256 k-points) on one H100 GPU, summing to 12 s.", "r²SCAN single point (40 atoms, 128 k-points, spin-polarised, light settings): 22 s on 16 vCPUs (AMD EPYC).", "r²SCAN relaxation, 2 runs (spin-polarised): 4 s (10 atoms, 7×7×7 k-mesh, 7 steps) and 6 s (20 atoms, 192 k-points, 9 steps) on one H100 GPU.", "r²SCAN relaxation (10 atoms, 5×5×5 k-mesh, spin-polarised, 5 steps): 9 s on 4 vCPUs (Intel Xeon 6975P-C).", "r²SCAN relaxation (40 atoms, 80 k-points, spin-polarised, 11 steps): 2.2 min on 16 vCPUs (AMD EPYC).", "r²SCAN single point (10 atoms, 75 k-points, spin-polarised): 13 s on 4 vCPUs (Intel Xeon Platinum 8259CL).", "r²SCAN single point (40 atoms, 16 k-points, spin-polarised): 48 s on 4 vCPUs (Intel Xeon 6975P-C).", "r²SCAN single point (40 atoms, 189 k-points, spin-polarised): 33 s on 16 vCPUs (AMD EPYC).", "r²SCAN relaxation (40 atoms, 98 k-points, spin-polarised, 7 steps): 1.9 min on 16 vCPUs (AMD EPYC).", "r²SCAN single point with band energies (10 atoms, 1,024 k-points, bands at 72 k-points, spin-polarised): 6 s on 16 vCPUs (AMD EPYC).", "r²SCAN single point with band energies (10 atoms, 1,024 k-points, bands at 6 k-points, spin-polarised): 9 s on 4 vCPUs (AMD EPYC 9R45).", "Together these used 96 vCPU-minutes and 23 s of an H100."]}}